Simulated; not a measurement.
{"formula": "GaNbO4", "space_group": "P2/c", "property": "Seebeck coefficient against doping and temperature", "of": {"carriers": "electrons"}, "method": {"name": "Boltzmann equation at a constant relaxation time, on r²SCAN's bands with spin–orbit coupling", "program": "The DFT code and BoltzTraP2 26.3.1", "known_error": "In our only tests with gaps over 1 eV in r²SCAN, on three oxides and TiCoSb, whose gaps reach 2.2 eV, it fell short of all 14 measured coefficients, typically by a third."}, "notes": ["BoltzTraP2 interpolated the bands from 464 k-points that symmetry leaves distinct, and misses further points near the edges by about 2 meV.", "Each mass is that of one parabolic band with as many electrons and the same conductivity or Seebeck coefficient.", "The values without an axis are for grains of all orientations side by side. In so low a symmetry the axes are the conductivity's principal ones, which are found anew at each doping and temperature.", "While one sign of carrier conducts, the coefficient depends on how the relaxation time changes with energy, and not on its length. The second set of values has scattering in proportion to the density of states, which in doped crystals missed measurements by more, nearly always falling short, and sometimes had the wrong sign.", "Doping only moves the Fermi level in the static crystal's bands, which is crude at 10²¹ per cm³. Phonon drag and polarons are left out, and whether the crystal can be so doped or so heated isn't calculated.", "The remaining notes are on the crystal's structure and ground state.", "In a wide-gap oxide of Ti, V, Nb, Ta, Mo or W, the gap in r²SCAN is typically 0 to 15% below the measured edge of absorption, by our tests."], "caution": "Some of these results are doubtful; see the notes after them.", "values": {"net_doping_per_cm3": [1e+18, 1e+19, 1e+20, 1e+21], "seebeck_coefficient_microvolt_per_K": {"300 K": [-595, -398, -213, -103], "600 K": [-724, -526, -333, -164], "900 K": [-784, -586, -389, -202]}, "seebeck_coefficient_with_scattering_by_density_of_states_microvolt_per_K": {"300 K": [-522, -324, -137, -29], "600 K": [-625, -427, -234, -81], "900 K": [-695, -497, -301, -126]}, "seebeck_coefficient_by_axis_microvolt_per_K": {"best conducting": {"300 K": [-595, -397, -211, -104], "600 K": [-724, -526, -332, -164], "900 K": [-784, -586, -389, -202]}, "second": {"300 K": [-590, -393, -208, -114], "600 K": [-744, -546, -353, -181], "900 K": [-804, -606, -408, -219]}, "third": {"300 K": [-602, -405, -224, -88], "600 K": [-706, -508, -314, -142], "900 K": [-761, -563, -366, -177]}}, "conductivity_over_relaxation_time_1e18_per_ohm_m_s": {"300 K": [0.024, 0.24, 2.3, 19], "600 K": [0.019, 0.19, 1.9, 17], "900 K": [0.016, 0.16, 1.6, 14]}, "conductivity_over_relaxation_time_by_axis_1e18_per_ohm_m_s": {"best conducting": {"300 K": [0.04, 0.4, 3.9, 31], "600 K": [0.032, 0.32, 3.2, 28], "900 K": [0.027, 0.27, 2.6, 24]}, "second": {"300 K": [0.017, 0.17, 1.6, 13], "600 K": [0.013, 0.13, 1.3, 12], "900 K": [0.012, 0.12, 1.1, 11]}, "third": {"300 K": [0.014, 0.14, 1.4, 12], "600 K": [0.013, 0.13, 1.2, 10], "900 K": [0.0094, 0.094, 0.92, 8.0]}}, "fermi_level_above_the_conduction_band_bottom_eV": {"300 K": [-0.11, -0.05, 0.02, 0.13], "600 K": [-0.29, -0.17, -0.05, 0.1], "900 K": [-0.51, -0.33, -0.15, 0.05]}, "conductivity_mass_in_electron_masses": {"300 K": [1.2, 1.2, 1.2, 1.5], "600 K": [1.5, 1.5, 1.5, 1.7], "900 K": [1.8, 1.8, 1.8, 2.0]}, "seebeck_mass_in_electron_masses": {"300 K": [2.2, 2.2, 2.3, 3.7], "600 K": [3.0, 3.0, 3.1, 3.5], "900 K": [3.2, 3.2, 3.2, 3.2]}, "highest_power_factor_over_relaxation_time_1e10_W_per_m_K2_s": {"300 K": 20, "600 K": 45, "900 K": 58}, "doping_at_that_power_factor_per_cm3": {"300 K": 1e+21, "600 K": 1e+21, "900 K": 1e+21}, "seebeck_coefficient_at_that_power_factor_microvolt_per_K": {"300 K": -103, "600 K": -164, "900 K": -202}, "gap_of_these_bands_eV": 3.59}, "structure": {"cell": {"a": 4.612, "b": 5.575, "c": 4.95, "beta": 90.89}, "sites": [["Ga", "2e", 0, 0.1657, 0.25], ["Nb", "2f", 0.5, 0.6849, 0.25], ["O", "4g", 0.2287, 0.1135, 0.9224], ["O", "4g", 0.2717, 0.3862, 0.4205]], "relaxed_in": "r²SCAN", "starting_structure": "a calculated one from the Alexandria database"}, "ground_state": {"method": "r²SCAN", "program": "dft", "energy_above_hull_meV_per_atom": 0, "magnetic_order": "none"}, "notes_on_the_results": {"notes": ["The bands have a gap of 3.59 eV, against a gap of 3.59 eV without spin–orbit coupling.", "Within 0.3 eV of their bottom, the conduction bands have minima at a point near k = (0.08, 0, −0.44) (2 valleys), at the zone-boundary point k = (0, 0.5, 0) (one valley, 0.09 eV higher), at a point near k = (0.27, 0.5, 0.33) (2 valleys, 0.10 eV higher) and at a point near k = (0.17, 0.49, 0.29) (2 valleys, 0.30 eV higher). Here k is in the reciprocal axes of the conventional cell. Valleys with a barrier of under 15 meV between them count as one.", "The highest power factor is sought among the dopings of 10¹⁷ to 10²¹ per cm³ that give the coefficient the carriers' own sign, and leave the Fermi level within 0.5 eV of the gap. At 300, 600 and 900 K it is still rising at one of those limits."]}, "run_times": {"this_property": ["r²SCAN+SOC single point with band energies, 3 runs (12 atoms, 72 k-points): from 16 s (bands at 93 k-points) to 35 s (bands at 308 k-points) on 16 vCPUs (AMD EPYC), summing to 68 s.", "BoltzTraP2, band interpolation and Boltzmann transport (12 atoms, 14 bands, 464 irreducible k-points): 10 s on 4 vCPUs (AMD EPYC).", "BoltzTraP2, band interpolation and search for valleys (12 atoms, 14 bands, 464 irreducible k-points): 4 s on 4 vCPUs (AMD EPYC).", "Together these used 19 vCPU-minutes."]}}